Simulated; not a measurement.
{"formula": "CaSc2Pd4Zn", "space_group": "R-3m", "property": "electric field gradients and quadrupole couplings", "method": {"name": "r²SCAN", "program": "our DFT code", "known_error": "In our tests on 74 crystals, 83 quadrupole couplings of various elements lay typically 10% from the measured ones, and within 25% four times in five, though small ones can be far off."}, "notes": ["The gradients are for atoms at rest. Vzz is the tensor's principal value of largest size. A coupling is the size of eQVzz/h, for the isotope's tabulated quadrupole moment Q (Stone, IAEA, INDC(NDS)-0833, 2021). A site's number counts its element's sites in the structure's order."], "caution": "Some of these results are doubtful; see the notes after them.", "values": {"sites": {"Ca": {"Vzz_1e21_V_per_m2": -0.18, "asymmetry": 0.0, "isotope": "43Ca", "quadrupole_coupling_size_MHz": 0.182, "highest_NQR_line_MHz": 0.039}, "Sc": {"Vzz_1e21_V_per_m2": 2.58, "asymmetry": 0.0, "Vzz_axis": "along c (towards a neighbouring Pd)", "isotope": "45Sc", "quadrupole_coupling_size_MHz": 13.7, "highest_NQR_line_MHz": 2.94}, "Pd1": {"Vzz_1e21_V_per_m2": 6.92, "asymmetry": 0.0, "isotope": "105Pd", "quadrupole_coupling_size_MHz": 110, "highest_NQR_line_MHz": 33.1}, "Pd2": {"Vzz_1e21_V_per_m2": -5.92, "asymmetry": 0.0, "isotope": "105Pd", "quadrupole_coupling_size_MHz": 94.4, "highest_NQR_line_MHz": 28.3}, "Zn": {"Vzz_1e21_V_per_m2": -2.97, "asymmetry": 0.0, "isotope": "67Zn", "quadrupole_coupling_size_MHz": 8.75, "highest_NQR_line_MHz": 2.63}}}, "structure": {"cell": {"a": 4.588, "c": 23.626}, "sites": [["Ca", "3a", 0, 0, 0], ["Sc", "6c", 0, 0, 0.2401], ["Pd", "6c", 0, 0, 0.1269], ["Pd", "6c", 0, 0, 0.3902], ["Zn", "3b", 0, 0, 0.5]], "relaxed_in": "r²SCAN", "starting_structure": "a calculated one from the Alexandria database"}, "ground_state": {"method": "r²SCAN", "program": "our DFT code", "energy_above_hull_meV_per_atom": 90, "magnetic_order": "none"}, "notes_on_the_results": {"notes": ["The gradient at Pd1 and Pd2 is what is left of large parts that cancel. In our repeats of gradients over 0.3 × 10²¹ V/m² that passed our other checks, our DFT code's and VASP's sizes differed by over a quarter at 3 of 36 sites of Pd and 12 of 55 of Pt.", "At Ca, Pd1, Pd2 and Zn, a coarser mesh of k-points may change the gradient by up to a quarter, or by 0.04 × 10²¹ V/m² where it is small."]}, "run_times": {"this_property": ["Our DFT code, r²SCAN single point with electric field gradients (8 atoms, 2,916 k-points): 13 s on 16 vCPUs (AMD EPYC).", "Our DFT code, r²SCAN single point with electric field gradients (8 atoms, 1,372 k-points): 32 s on 4 vCPUs (Intel Xeon).", "Together these used 5.6 vCPU-minutes."]}}